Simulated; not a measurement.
{"material": "amorphous Al₆₄P₂₅B₁₁ oxide", "family": "silicate glasses and oxynitrides", "design": {"base": "Al", "second": "P", "second_percent": 25, "third": "B", "third_percent": 11, "fourth": null, "fourth_percent": 0, "nitrogen": 0}, "nominal_atomic_percent": {"Al": 23.27, "B": 4.0, "O": 63.64, "P": 9.09}, "method": "One cell of this glass, which learned potentials quenched from the melt and DFT then relaxed. One cell's values scatter about the glass's. Springs kept the hot anions from pairing. So fast a quench leaves more disorder than a real glass has, and the composition may really crystallise or unmix. VASP then calculated the cells in r²SCAN+rVV10 at one k-point, without spin. A learned potential proposes how the ions follow a strain or a field, and directions in which it slides are pinned. That can leave one cell's modulus a fifth too high. The moduli are Voigt's averages, an upper bound. Neighbours are counted within 1.32 times the cation's usual distance to its three nearest anions, and their means are over the cations. The mean bond length averages each kind of bond's median. The formation energy is from the elements' crystals and molecules, with no correction. The electrons' responses are plain r²SCAN's. The spectrum is of independent electrons on a finer mesh, with the empty bands raised by HSE06's shift. Tauc's line is fitted where α is 30,000 to 200,000 per cm, and no gap is given where it ends well below the cells' lowest transitions. The index is at 633 nm, from ε∞ in a finite field, with that spectrum's dispersion.", "check_against_measurements": {"summary": "Against measurements on dense films and bulk glasses of oxides and oxynitrides, this method's mean error, and its root-mean-square error in a change, were: density 1% low and 5% (45 cases); Young's modulus 18% low and 21% (29 cases); index 1% high and 3% (34 cases); dielectric constant κ 3% low and 37% (76 cases); Tauc gap 13% low and 23% (31 cases, and 1 with no value). Over amorphous materials of all sorts, they were 1% high and 2% for 50 bond lengths, and 1% high and 13% for 53 coordination numbers. No formation energy or thermal conductivity was compared.", "properties": {"density": {"bar": "met", "least_change_taken_as_resolved": "12%"}, "Young's modulus": {"bar": "missed, with an error in a change of 21% (23% among films), against a bar of 11% and 64% for predicting no change", "least_change_taken_as_resolved": "26%"}, "refractive index": {"bar": "missed, with an error in a change of 4.1% among films, against a bar of 3.5% and 19% for predicting no change", "least_change_taken_as_resolved": "7%"}, "dielectric constant κ": {"bar": "missed, with an error in a change of 37% (45% among films), against a bar of 15% and 90% for predicting no change", "least_change_taken_as_resolved": "57%"}, "Tauc gap": {"bar": "missed, with an error in a change of 23%, against a bar of 9% and 39% for predicting no change", "least_change_taken_as_resolved": "26%"}, "mean bond length": {"bar": "missed, with an error in a change of 2.7% among films, against a bar of 2% and 22% for predicting no change", "least_change_taken_as_resolved": "4%"}, "mean coordination number": {"bar": "missed, with an error in a change of 13% (15% among films), against a bar of 10% and 69% for predicting no change", "least_change_taken_as_resolved": "17%"}}}, "atoms_in_the_cell": {"Al": 23, "B": 4, "O": 63, "P": 9}, "density_g_per_cm3": 2.764, "mean_coordination": 4.139, "mean_bond_length_angstrom": 1.689, "formation_energy_ev_per_atom": -2.922, "failures": ["It gave no elastic constants. They came out unstable, which this method's noise can cause."], "structure_from_the_learned_potential": {"cubic_cell_side_angstrom": 10.53, "positions_angstrom": {"Al": [[4.035, 1.033, 5.673], [8.126, 0.922, 0.264], [5.276, 10.37, 9.777], [7.711, 9.192, 8.547], [4.925, 9.519, 1.805], [8.527, 6.19, 9.269], [6.645, 3.928, 10.319], [1.503, 8.033, 9.028], [2.547, 4.398, 7.262], [1.46, 0.645, 8.122], [9.949, 1.603, 5.855], [5.811, 4.869, 3.407], [7.156, 10.24, 5.358], [4.47, 2.088, 0.726], [7.201, 2.844, 2.13], [8.468, 5.832, 1.626], [0.738, 5.396, 3.318], [0.627, 4.654, 0.494], [6.687, 2.316, 5.251], [3.482, 9.739, 7.374], [9.77, 0.303, 2.325], [3.18, 8.69, 4.382], [7.23, 7.482, 6.596]], "B": [[9.515, 1.808, 8.585], [9.475, 6.79, 5.207], [3.805, 7.739, 0.012], [0.485, 5.65, 8.598]], "O": [[7.439, 9.323, 6.825], [5.231, 0.547, 1.024], [9.215, 9.775, 0.957], [2.017, 3.571, 5.86], [3.614, 7.069, 4.859], [0.624, 1.902, 4.586], [1.437, 8.831, 4.517], [1.874, 9.419, 8.064], [5.761, 0.766, 5.104], [4.935, 9.71, 8.233], [6.507, 8.812, 2.038], [0.014, 1.584, 7.672], [7.456, 4.626, 2.451], [6.038, 6.72, 3.372], [3.031, 7.408, 9.524], [10.227, 5.457, 9.753], [8.347, 7.266, 2.706], [3.982, 6.909, 1.121], [3.577, 5.736, 6.92], [0.035, 10.382, 6.001], [4.169, 4.957, 2.555], [0.697, 8.481, 0.046], [4.495, 8.925, 0.155], [7.145, 8.747, 4.398], [7.647, 2.623, 0.323], [8.249, 6.457, 5.632], [3.439, 3.412, 8.403], [3.778, 9.723, 5.665], [10.374, 6.008, 4.611], [1.152, 4.587, 8.21], [7.074, 10.337, 9.759], [5.071, 5.003, 5.061], [0.54, 6.913, 8.124], [9.49, 1.154, 9.72], [5.561, 7.093, 6.409], [5.091, 2.233, 6.897], [8.207, 1.198, 5.389], [10.188, 5.238, 1.866], [0.605, 2.943, 0.326], [8.571, 5.046, 7.856], [8.459, 2.61, 8.168], [1.718, 0.931, 9.848], [6.264, 2.99, 3.682], [9.419, 9.179, 9.06], [9.836, 9.834, 3.711], [7.558, 7.41, 8.388], [2.877, 0.944, 7.135], [2.816, 2.129, 1.167], [3.141, 1.952, 4.405], [5.522, 3.395, 1.07], [8.932, 7.411, 0.17], [1.602, 3.836, 3.443], [7.188, 3.667, 6.279], [5.878, 3.777, 8.747], [4.773, 1.669, 9.434], [8.306, 1.27, 2.139], [9.635, 3.414, 6.136], [3.736, 9.354, 2.944], [7.598, 5.383, 0.012], [2.345, 5.03, 0.727], [0.752, 0.875, 1.679], [2.082, 6.409, 2.724], [9.8, 8.138, 5.524]], "P": [[9.726, 8.709, 10.487], [1.454, 1.709, 0.608], [7.0, 7.862, 3.135], [1.865, 2.808, 4.554], [4.805, 2.78, 8.293], [4.48, 6.216, 5.776], [0.076, 9.303, 4.932], [8.485, 3.769, 7.057], [3.15, 5.779, 1.815]]}}, "structure_relaxed_by_dft": {"cubic_cell_side_angstrom": 10.543, "positions_angstrom": {"Al": [[4.048, 1.034, 5.682], [8.134, 0.914, 0.271], [5.276, 10.391, 9.803], [7.695, 9.198, 8.556], [4.924, 9.535, 1.82], [8.535, 6.186, 9.276], [6.652, 3.929, 10.339], [1.492, 8.059, 9.036], [2.56, 4.397, 7.27], [1.467, 0.66, 8.13], [9.959, 1.593, 5.863], [5.823, 4.878, 3.402], [7.161, 10.245, 5.362], [4.477, 2.096, 0.741], [7.226, 2.842, 2.141], [8.485, 5.845, 1.621], [0.733, 5.393, 3.314], [0.637, 4.68, 0.478], [6.7, 2.315, 5.253], [3.485, 9.758, 7.393], [9.788, 0.296, 2.321], [3.191, 8.699, 4.405], [7.239, 7.481, 6.605]], "B": [[9.522, 1.805, 8.601], [9.484, 6.786, 5.206], [3.789, 7.767, 0.023], [0.493, 5.674, 8.591]], "O": [[7.43, 9.323, 6.829], [5.236, 0.554, 1.042], [9.218, 9.79, 0.955], [2.015, 3.58, 5.87], [3.638, 7.078, 4.866], [0.633, 1.901, 4.605], [1.456, 8.819, 4.583], [1.872, 9.449, 8.08], [5.77, 0.767, 5.105], [4.935, 9.728, 8.259], [6.497, 8.802, 2.034], [0.005, 1.569, 7.679], [7.472, 4.634, 2.446], [6.057, 6.725, 3.385], [3.017, 7.435, 9.543], [10.241, 5.484, 9.751], [8.355, 7.277, 2.702], [3.965, 6.94, 1.138], [3.589, 5.73, 6.913], [0.024, 10.386, 5.995], [4.18, 4.978, 2.551], [0.674, 8.501, 0.032], [4.485, 8.955, 0.167], [7.161, 8.765, 4.386], [7.639, 2.61, 0.332], [8.253, 6.459, 5.633], [3.455, 3.411, 8.401], [3.794, 9.737, 5.683], [10.389, 6.002, 4.613], [1.165, 4.607, 8.215], [7.075, 10.349, 9.775], [5.083, 5.006, 5.057], [0.545, 6.938, 8.115], [9.493, 1.16, 9.743], [5.573, 7.085, 6.414], [5.108, 2.216, 6.918], [8.216, 1.189, 5.397], [10.206, 5.252, 1.855], [0.618, 2.968, 0.314], [8.591, 5.042, 7.86], [8.462, 2.611, 8.181], [1.714, 0.95, 9.852], [6.282, 2.999, 3.686], [9.399, 9.196, 9.071], [9.908, 9.821, 3.685], [7.576, 7.411, 8.391], [2.886, 0.951, 7.14], [2.816, 2.129, 1.159], [3.144, 1.964, 4.421], [5.516, 3.415, 1.067], [8.932, 7.42, 0.174], [1.597, 3.834, 3.455], [7.2, 3.657, 6.291], [5.89, 3.763, 8.767], [4.773, 1.668, 9.455], [8.326, 1.274, 2.154], [9.645, 3.404, 6.151], [3.734, 9.355, 2.956], [7.619, 5.377, 0.008], [2.354, 5.049, 0.728], [0.739, 0.896, 1.659], [2.081, 6.408, 2.736], [9.801, 8.145, 5.508]], "P": [[9.715, 8.722, 10.492], [1.452, 1.727, 0.598], [7.011, 7.868, 3.134], [1.865, 2.814, 4.57], [4.817, 2.773, 8.309], [4.495, 6.215, 5.777], [0.086, 9.301, 4.937], [8.495, 3.762, 7.068], [3.154, 5.793, 1.823]]}}, "run_times": ["melt and quench on the learned potential PET-MAD-S 1.6, 6 runs (99 atoms): 6,746 to 7,135 s each on 4 vCPUs (AMD EPYC).", "r²SCAN+rVV10 relaxation in VASP, 6 runs (99 atoms): 159 to 394 s each on 16 vCPUs (AMD EPYC, Intel Xeon).", "r²SCAN response to a field in VASP, 4 runs (99 atoms): 501 to 1,699 s each on 16 vCPUs (AMD EPYC, Intel Xeon).", "r²SCAN+rVV10 force constants in VASP, 4 runs (99 atoms): 382 to 448 s each on 16 vCPUs (AMD EPYC, Intel Xeon).", "r²SCAN+rVV10 elastic constants in VASP, 5 runs (99 atoms): 501 to 1,023 s each on 16 vCPUs (AMD EPYC, Intel Xeon).", "HSE06 levels in VASP, 4 runs (99 atoms): 103 to 158 s each on 16 vCPUs (AMD EPYC, Intel Xeon).", "r²SCAN optical spectrum in VASP, 4 runs (99 atoms): 340 to 656 s each on 16 vCPUs (AMD EPYC).", "r²SCAN+rVV10 elastic constants in VASP, with no result: 601 s on 16 vCPUs (AMD EPYC)."]}